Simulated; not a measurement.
{"formula": "La3Ag2Au", "space_group": "Cmmm", "property": "plasma frequency and Fermi velocity", "method": {"name": "r²SCAN", "program": "The DFT code and BoltzTraP2 26.3.1", "known_error": "In our tests on 28 metals, its plasma frequencies missed the measured ones by 13% in the median and were mostly too high, most of all in the magnets Fe and FeSn, at 1.7 and 2.6 times the measured."}, "notes": ["BoltzTraP2 interpolated the bands from 1413 irreducible k-points. The sums over the Fermi surface are at 300 K, without spin–orbit coupling. The plasma frequency is Drude's, unscreened. All electrons are taken to have one mean free path λ, which isn't calculated. Correlations that make electrons heavier are left out."], "values": {"plasma_frequency_eV": 4.55, "rms_fermi_velocity_1e5_m_per_s": 5.48, "resistivity_times_mean_free_path_1e-16_ohm_m2": 13.5, "lowest_plasma_frequency_eV": 4.29, "highest_plasma_frequency_eV": 4.7, "resistivity_times_mean_free_path_along_best_axis_1e-16_ohm_m2": 12.7, "resistivity_times_mean_free_path_along_worst_axis_1e-16_ohm_m2": 15.3}, "structure": {"cell": {"a": 5.334, "b": 16.113, "c": 3.828}, "sites": [["La", "2a", 0, 0, 0], ["La", "4i", 0, 0.3397, 0], ["Ag", "4j", 0, 0.1759, 0.5], ["Au", "2c", 0.5, 0, 0.5]], "relaxed_in": "r²SCAN", "starting_structure": "a calculated one from the Alexandria database"}, "ground_state": {"method": "r²SCAN", "program": "dft", "energy_above_hull_meV_per_atom": 21, "magnetic_order": "none"}, "notes_on_the_results": {"notes": ["The plasma frequency is 4.70 eV along c, 4.66 along a and 4.29 along b, with a root mean square of 4.55. On their own k-mesh, these sums have 0.72 states per eV and atom at the Fermi level.", "The resistivity times λ is 12.7 × 10⁻¹⁶ Ω m² along a, 12.7 along c and 15.3 along b, with a harmonic mean of 13.5."]}, "run_times": {"this_property": ["r²SCAN single point with band energies (6 atoms, 270 k-points, bands at 85 k-points): 14 s on 4 vCPUs (AMD EPYC).", "r²SCAN single point with band energies, 6 runs (6 atoms, 270 k-points): from 10 s (bands at 215 k-points) to 27 s (bands at 1,413 k-points) on 16 vCPUs (AMD EPYC), summing to 93 s.", "BoltzTraP2, band interpolation and Boltzmann transport, 4 runs (6 atoms, 7 bands): from 4 s (85 irreducible k-points) to 15 s (1,413 irreducible k-points) on 4 vCPUs (AMD EPYC), summing to 30 s.", "Together these used 28 vCPU-minutes."]}}